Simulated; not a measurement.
{"step": "CH3C(C)(CH2)NH2* → CH3C(C)CH2* + NH2*", "face": "β-Mo₂N(001)", "about": "Part of a network of reactions for the thermal atomic layer deposition of Mo2N on itself. The slab was cut from the crystal at rev-vdW-DF2's lattice (a = 4.244, c = 7.987 Å), and is 10.3 Å thick, with its lowest 67% of atoms held and Mo and N outermost. In rev-vdW-DF2 it had the lowest surface energy of 12 endings with the film's own formula, of 8 low-index faces that aren't polar, each in its smallest cell. In rev-vdW-DF2's tests of this slab with Cl, CO and an adatom, a finer k-mesh than the energies' moved an energy of adsorption by up to 0.03 eV (1.3%), a wider cell (where the site was the same) by 0.01 eV (0.4%), and more held layers by 0.01 eV (0.6%), where the percentages are of those energies' mean size. In rev-vdW-DF2 3.5% of the bulk crystal's phonon modes are imaginary, down to 125i cm⁻¹, so it may distort, though this slab didn't. By that functional's static energies this ending would take up more N wherever the film is stable, so a lone fragment here binds to a face that would probably be partly covered. Vibrations are taken on a rigid slab, so by the reduced mass the stretch of a bond to one of its N, other than H's, can be a quarter or more too low. The film is taken to be this form of the crystal, though it may grow in another, or be amorphous.", "method": "Plane-wave PAW DFT in our DFT code. rev-vdW-DF2 made the structures and vibrations, from starts that learned potentials proposed, and r²SCAN+rVV10, optB88-vdW and RPBE are single points on those structures. optB88-vdW is close kin to rev-vdW-DF2, so their agreement shows little, and RPBE has no dispersion, so it binds large fragments too weakly. A star marks what is adsorbed. Each fragment is alone in its cell on a clean face, where a film that grows is crowded and rough. Energies are electronic, with no zero-point energy unless they say so. The slab is Mo72N36, with its lowest 72 atoms held, in a cell of 1.08 nm² by 27.5 Å, with a dipole correction. Its k-mesh is 2×2 shifted for structures and 3×3 shifted for energies, which are extrapolated from a Gaussian smearing of 0.2 eV. Each energy had a search for lower electronic states. rev-vdW-DF2's also tested for a magnet, and the other methods have spin only where it found one. Wavenumbers are with the slab held still, so by the reduced mass the stretch of a bond to one of its atoms is too low, by up to about half where that atom is much the lighter. Reactants and products are each at their lowest found, and apart, from runs that aren't among those timed here. Atoms count as bonded within 1.22 times the sum of their covalent radii plus 0.1 Å, and hollows of different stacking aren't told apart.", "search": "The learned potential PET-MAD began 18 scans and 40 guesses with the bonds half made, and refined the lowest, which it also tried at 24 other places. Another learned potential climbed from 32 copies of the lowest tops. DFT tried 2 of the lowest paths, and a lower one may exist. Moves between sites and conformers are taken to be faster than the step. One calculator jumped between all these structures, which is the likely cause of any warning on its trajectory's energy.", "known_errors": ["Against 15 barriers of small molecules on Ru, Rh, Ir and NiAl, derived from measurements (three are those of functionals that match molecular beams, one of them RPBE), the mean absolute error was 0.41 eV (46% of the mean size) in rev-vdW-DF2, 0.50 (55%) in r²SCAN+rVV10, 0.35 (39%) in optB88-vdW and 0.16 (18%) in RPBE. On average rev-vdW-DF2 put the 7 from the gas 0.56 eV (77%) too low, the 5 splittings on the surface 0.29 eV (31%) too low and the 3 recombinations 0.28 eV (22%) too high. In rev-vdW-DF2, 29 differences between them of over 0.2 eV (0.87 on average) were 58% off, and 86% had the right sign. So rev-vdW-DF2 missed our pass mark (0.2 eV and 25%, with differences under 50% off and 85% right in sign). RPBE met it. Trends between faces are barely tested. No measured case had a halogen, a precursor or a large ligand, or was on Mo or a silicide.", "A random 162 steps were searched again on PET-MAD alone, about three times as hard and from another seed. In rev-vdW-DF2 its top was over 0.1 eV lower (about 14% of a typical barrier) in 24, and that much higher in 11. Only 10 of the lower ones were converged saddles that lead to the products, and those were at most 0.5 eV lower.", "As a test of the program alone, VASP made r²SCAN+rVV10 single points on the same structures for 1099 steps of smaller fragments without spin. Its barriers differed from our DFT code's by a mean 0.004 eV (0.6% of their mean size), and by at most 0.03."], "outcome": "The top is a saddle that was converged on DFT's forces, with a negative curvature along its mode. DFT relaxations from its two sides gave the structures before and after it. Those could stop at 0.05 eV/Å, so either may be a shelf and no true minimum.", "top_above_the_reactants_eV": {"rev-vdW-DF2": 1.02, "r²SCAN+rVV10": 1.08, "optB88-vdW": 0.95, "RPBE": 0.98, "range": "0.13 eV, 13% of their mean size (0.13 eV without RPBE)"}, "reaction_energy_eV": {"rev-vdW-DF2": -0.51, "r²SCAN+rVV10": -0.58, "optB88-vdW": -0.54, "RPBE": -0.4, "range": "0.18 eV, 35% of their mean size (0.07 eV without RPBE)", "signs": "agree"}, "rates": {"about": "By transition-state theory, at kT/h over the highest in free energy of the top and the two sides, with no tunnelling, diffusion or count of equivalent paths. Where two fragments meet, a constant is per site, and is to be multiplied by both coverages. The adsorbate's atoms vibrate harmonically on a rigid slab, with imaginary modes and those under 50 cm⁻¹ raised to that, which understates the entropy of what is loosely bound.", "°C": [200, 300, 400], "forward": {"rev-vdW-DF2_zero_point_change_to_the_top_eV": -0.16, "rev-vdW-DF2_prefactor_over_the_top_at_300_°C_per_s": "9.1e+13", "log10_rate_constant_per_s": {"rev-vdW-DF2": [4.6, 6.4, 7.7], "r²SCAN+rVV10": [4.0, 5.9, 7.2], "optB88-vdW": [5.4, 7.0, 8.2], "RPBE": [5.1, 6.8, 8.0], "range": [1.4, 1.1, 1.0], "range_without_RPBE": [1.4, 1.1, 1.0]}}, "backward": {"rev-vdW-DF2_zero_point_change_to_the_top_eV": -0.07, "rev-vdW-DF2_prefactor_over_the_top_at_300_°C_per_s": "1.7e+13", "log10_rate_constant_per_s": {"rev-vdW-DF2": [-2.3, 0.4, 2.4], "r²SCAN+rVV10": [-3.7, -0.7, 1.4], "optB88-vdW": [-1.9, 0.8, 2.7], "RPBE": [-0.7, 1.8, 3.5], "range": [3.0, 2.5, 2.1], "range_without_RPBE": [1.8, 1.5, 1.3]}}}, "in_rev-vdW-DF2": {"apart": {"CH3C(C)(CH2)NH2*": "C to 4 Mo; C to 1 Mo; N to 1 Mo", "CH3C(C)CH2*": "C to 4 Mo; C to 1 Mo (×2)", "NH2*": "N to 2 Mo"}, "along_the_path": {"before": {"eV_against_the_top_on_the_structures_mesh": -1.03, "parting_C2–N10_Å": 1.52, "bonded": "C to 4 Mo; C to 1 Mo; N to 1 Mo"}, "top": {"eV_against_the_top_on_the_structures_mesh": 0.0, "parting_C2–N10_Å": 2.31, "bonded": "C to 4 Mo; C to 1 Mo; N to 1 Mo"}, "after": {"eV_against_the_top_on_the_structures_mesh": -1.47, "parting_C2–N10_Å": 4.17, "bonded": "C to 4 Mo; C to 1 Mo (×2); N to 2 Mo"}}, "at_the_top": {"bonds_to_the_slab_Å": {"C1–Mo(s)": [2.18, 2.2, 2.25, 2.32], "C3–Mo(s)": [2.23], "N10–Mo(s)": [2.1]}, "own_bonds_Å": {"C1–C2": 1.43, "C2–C3": 1.49, "C2–C6": 1.5}, "bader_charge_e": -1.37, "bader_charges_e": {"C1": -0.84, "C2": 0.06, "C3": -0.25, "C6": 0.01, "N10": -1.07}, "work_function_eV": {"clean": 4.15, "with_it": 3.69}, "d_band_centre_of_the_bonded_atoms_when_clean_eV": -0.3, "largest_move_of_a_slab_atom_Å": 0.14, "wavenumbers_cm-1": "366i 63 128 153 199 205 265 330 344 405 446 461 471 503 543 567 655 810 884 927 976 1029 1192 1249 1327 1357 1409 1419 1472 2912 2926 2969 2986 3010 3364 3474", "structure_Å": "C1 0.00 0.00 0.70; C2 0.28 0.42 2.04; C3 1.34 1.47 1.99; H4 2.25 1.14 2.52; H5 1.02 2.43 2.41; C6 -0.03 -0.40 3.25; H7 -0.19 0.25 4.13; H8 0.83 -1.05 3.48; H9 -0.91 -1.04 3.09; N10 -1.61 1.76 1.93; H11 -1.39 2.64 2.38; H12 -2.34 1.27 2.45; Mo(s) 1.48 1.52 -0.23; Mo(s) -1.42 -1.37 -0.27; Mo(s) 1.40 -1.36 -0.26; Mo(s) -1.44 1.51 -0.16"}}, "run_times": ["a search for a fragment's poses with the learned potential PET-MAD (120 atoms): 784 s on 16 vCPUs (AMD EPYC).", "a search for a step's saddles with the learned potential PET-MAD (120 atoms): 624 s on 16 vCPUs (AMD EPYC).", "rev-vdW-DF2 search for a saddle and its ends in our DFT code, with the learned potential PET-MAD choosing the steps (120 atoms): 1,625 s on 16 vCPUs (AMD EPYC).", "rev-vdW-DF2 relaxation of a slab in our DFT code (108 atoms): 56 s on 16 vCPUs (AMD EPYC).", "rev-vdW-DF2 single point on a slab in our DFT code, with a search for lower electronic states, 3 runs (108 to 120 atoms): 31 to 1,487 s each on 16 vCPUs (AMD EPYC, Intel Xeon).", "r²SCAN+rVV10 single point on a slab in our DFT code, with a search for lower electronic states, 2 runs (108 to 120 atoms): 227 to 230 s each on 16 vCPUs (AMD EPYC).", "optB88-vdW single point on a slab in our DFT code, with a search for lower electronic states, 2 runs (108 to 120 atoms): 95 to 294 s each on 16 vCPUs (Intel Xeon).", "RPBE single point on a slab in our DFT code, with a search for lower electronic states, 2 runs (108 to 120 atoms): 103 to 122 s each on 16 vCPUs (AMD EPYC, Intel Xeon).", "searches for saddles and their ends with a learned potential, and not DFT (120 atoms): 37 s on one shared H100.", "rev-vdW-DF2 force constants of an adsorbate by finite differences in our DFT code, 2 runs (120 atoms): 908 to 2,617 s each on 16 vCPUs (AMD EPYC, Intel Xeon)."]}